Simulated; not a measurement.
{"formula": "ScTaNi2Sn2", "space_group": "Pmn2_1", "property": "orbital make-up of the electronic states", "method": {"name": "r²SCAN, with Löwdin's projections of the states", "program": "our DFT code", "known_error": "In our tests on 61 crystals, our DFT code and VASP agreed within 0.05 eV on a centre and 1 point on a share nine times in ten, but another choice of orbitals often changes a share by 10 to 60% of itself, and typically moves a centre by 0.1 eV, or by 0.3 for an early metal's d and 0.7 for a metal's p."}, "notes": ["Our DFT code projects the states on free atoms' orbitals, made orthogonal by Löwdin's method, and our own script averages over energy, so counts and shares are approximate.", "A shell's centre is the mean energy of the middle 80% of its filled states, over all its element's atoms, and its marks are the means around their 10% and 90% points. Its count includes its share of the bonds, so a formally empty shell has one too.", "Energies are from the valence-band top, and states are counted down to −12 eV, or −17 for Sc 3d, Ta 5d, Sn 5s and Sn 5p. A shell may have gaps between its marks, so its centre is a mean and needn't be a level. Weight in a distant band can pull a mark far out, and the centre too.", "The shares of the highest filled and the lowest empty state are means over any states that are degenerate with them. Those within 0.3 eV can differ, since a flatter band nearby can outweigh that state.", "The rest of the states lies in shells that aren't named, such as most elements' outer s, or in no orbital, as between the atoms. Most metals' empty p shells aren't projected on, so their neighbours' counts and shares take in part of that weight.", "The d shell of Sc is wide enough to take in part of the neighbours' states, so its weight in the filled states can be too high.", "These states are calculated without spin–orbit coupling, which would split Sn 5p and Ta 5d.", "The remaining notes are on the crystal's structure and ground state.", "In an intermetallic compound, boride, carbide or silicide of a transition metal, the gap in r²SCAN can be too wide as well as too narrow."], "values": {"filled_shells": {"Sc 3d": {"electrons_per_atom": 1.9, "centre_eV": -1.79, "lower_mark_eV": -5.3, "upper_mark_eV": -0.4}, "Ta 5d": {"electrons_per_atom": 4.0, "centre_eV": -2.37, "lower_mark_eV": -5.4, "upper_mark_eV": -0.6}, "Ni 3d": {"electrons_per_atom": 8.8, "centre_eV": -2.3, "lower_mark_eV": -3.4, "upper_mark_eV": -1.2}, "Sn 5s": {"electrons_per_atom": 1.4, "centre_eV": -7.88, "lower_mark_eV": -9.2, "upper_mark_eV": -4.2}, "Sn 5p": {"electrons_per_atom": 3.2, "centre_eV": -2.79, "lower_mark_eV": -5.0, "upper_mark_eV": -0.8}}, "shares_within_0.3_eV_of_the_valence_band_top_percent": {"Ta 5d": 31, "Sc 3d": 31, "Sn 5p": 16, "Ni 3d": 14, "the rest": 7}, "shares_within_0.3_eV_of_the_conduction_band_bottom_percent": {"Ni 3d": 35, "Ta 5d": 31, "Sn 5p": 15, "Sc 3d": 15, "the rest": 3}, "shares_of_the_highest_filled_state_percent": {"Sc 3d": 36, "Ta 5d": 24, "Sn 5p": 18, "Ni 3d": 16, "the rest": 6}, "shares_of_the_lowest_empty_state_percent": {"Ni 3d": 40, "Ta 5d": 27, "Sc 3d": 16, "Sn 5p": 14, "the rest": 2}}, "structure": {"cell": {"a": 4.245, "b": 8.533, "c": 6.024}, "sites": [["Sc", "2a", 0, 0.1217, 0], ["Ta", "2a", 0, 0.6261, 0.0132], ["Ni", "2a", 0, 0.3856, 0.2691], ["Ni", "2a", 0, 0.8623, 0.245], ["Sn", "2a", 0, 0.1255, 0.4977], ["Sn", "2a", 0, 0.6264, 0.5161]], "relaxed_in": "r²SCAN", "starting_structure": "a calculated one from the Open Quantum Materials Database"}, "ground_state": {"method": "r²SCAN", "program": "our DFT code", "energy_above_hull_meV_per_atom": 0, "magnetic_order": "none"}, "run_times": {"this_property": ["Our DFT code, r²SCAN single point with density of states (12 atoms, 140 k-points, 819-point k-mesh for the density of states): 38 s on 16 vCPUs (AMD EPYC)."]}}